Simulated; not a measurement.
{"formula": "H3SI", "space_group": "R3m", "property": "relaxed structure and formation energy", "method": {"name": "r²SCAN+rVV10", "program": "dft", "known_error": "On molecular and organic crystals with hydrogen in our tests, none with a Hubbard U, it put 14 formation energies 0.1 eV per atom below their measured enthalpies, and made volumes 5% too small, on average. Its competing phases and elements may have used any of our builds. Put on one zero, their energies agreed within 0.13 meV per atom in nine of ten, but about one magnetic run in fifty ended in another state."}, "notes": ["The values with spin–orbit coupling rest on a further run, with no atom moved. All the others leave it out.", "The hull is built from a list of measured and predicted phases of these elements, in the same method. Most of those were relaxed by a learned potential and then loosely by DFT, which in a few left the potential's cell as it was.", "The formation energy leaves out zero-point energy, which matters with so much hydrogen.", "The cohesive energy is relative to free atoms, and not to free molecules.", "Our list of phases has no other structure of this formula, so none was compared.", "In a crystal of molecules, the gap in r²SCAN+rVV10 was typically 35 to 45% narrower than by G₀W₀ in our tests.", "With spin–orbit coupling a gap in r²SCAN+rVV10 is usually too narrow, so it needn't be nearer the real one than the gap without."], "caution": "Some of these results are doubtful; see the notes after them.", "structure": {"cell": {"a": 5.877, "c": 8.8}, "sites": [["H", "9b", 0.117, 0.883, 0], ["S", "3a", 0, 0, 0.9172], ["I", "3a", 0, 0, 0.4513]], "relaxed_in": "r²SCAN+rVV10", "before_relaxation": {"source": "a calculated one, made by putting other elements into a structure from the Materials Project or the Crystallography Open Database and relaxing it with the learned potential PET-OMat", "space_group": "R3m", "cell": {"a": 5.587, "c": 12.176}, "sites": [["H", "9b", 0.1223, 0.8777, 0], ["S", "3a", 0, 0, 0.9365], ["I", "3a", 0, 0, 0.4423]]}}, "values": {"formation_energy_eV_per_atom": -0.145, "energy_above_hull_meV_per_atom": 0, "cohesive_energy_eV_per_atom": 2.45, "band_gap_eV": 4.06, "gap_is_direct": false, "least_direct_gap_eV": 4.11, "density_g_per_cm3": 3.07, "volume_Å3_per_atom": 17.55, "magnetic_order": "none", "formation_energy_with_spin_orbit_eV_per_atom": -0.14, "band_gap_with_spin_orbit_eV": 3.78, "least_direct_gap_with_spin_orbit_eV": 3.97, "dimensions_of_bonding": 0, "is_polar": true, "nearest_neighbours_Å": {"H–S": 1.4, "H–I": 2.43}, "neighbours": {"H": "1 S at 1.40 Å, facing 1 I at 2.43 Å (S–H···I 174°)", "S": "3 H at 1.40 Å", "I": "3 H at 2.43 Å"}, "lowest_mixture_of_other_formulas": [{"formula": "H2S", "space_group": "Pbcm", "share_of_atoms": 0.6, "formation_energy_eV_per_atom": -0.175, "structure_is_from": "the Materials Project"}, {"formula": "H2", "space_group": "I4/mmm", "share_of_atoms": 0.2, "formation_energy_eV_per_atom": -0.004, "structure_is_from": "the Materials Project"}, {"formula": "I2", "share_of_atoms": 0.2}], "energy_above_that_mixture_meV_per_atom": -39}, "notes_on_the_results": {"notes": ["DFT reaches this structure both by itself and after a learned potential has taken the relaxation's first steps. No distortion of lower symmetry was looked for, except any that an order of spins or orbitals brings, so the crystal may be unstable against one.", "The crystal's relaxation moved far from the starting structure.", "The strongest bonds, judged by their lengths, form separate H₃S groups and single I atoms, and the shortest contact between those is H–I at 2.43 Å. Between atoms other than H it is S–I at 3.59 Å.", "The formation energy is relative to H₂ molecules, orthorhombic S₈ and solid I₂.", "No moments survive from a start with parallel spins.", "The band gap is indirect, from Γ to the zone-boundary point k = (0, 0.5, 1). The least direct gap lies at the zone-boundary point k = (0, 0.5, 1). Here k is in the reciprocal axes of the conventional cell."]}, "run_times": {"relaxation_and_ground_state": ["r²SCAN+rVV10 single point, 3 runs (5 atoms, 80 k-points): from 5 s to 8 s (spin-polarised) on 4 vCPUs (Intel Xeon), summing to 20 s.", "r²SCAN+rVV10 relaxation, 5 runs (5 atoms): from 6 s (80 k-points, 2 steps) to 18 s (500 k-points, 6 steps) on 4 vCPUs (Intel Xeon), summing to 61 s.", "r²SCAN+rVV10 single point with band energies, 3 runs (5 atoms, 108 k-points): from 6 s (bands at 22 k-points) to 10 s (bands at 101 k-points) on 4 vCPUs (Intel Xeon), summing to 22 s.", "r²SCAN+rVV10+SOC single point with band energies (5 atoms, 80 k-points, bands at 9 k-points): 8 s on 4 vCPUs (Intel Xeon).", "r²SCAN+rVV10+SOC single point with band energies (5 atoms, 80 k-points, with a search for the band edges over many further k-points): 4 s on 16 vCPUs (Intel Xeon).", "Together these used 8.5 vCPU-minutes."]}}